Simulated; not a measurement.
{"formula": "ZnReF6", "space_group": "R-3", "property": "effective masses", "method": {"name": "r²SCAN without spin–orbit coupling or phonons, as the bare bands' conductivity masses, averaged over each edge's carriers at 300 K", "program": "The DFT code and BoltzTraP2 26.3.1"}, "notes": ["A carrier's mass is the harmonic mean over directions.", "The distance to the next band is the least at one k-point, among the states within 0.1 eV of the edge.", "The masses are averaged over magnetic domains.", "Spin–orbit coupling on its heavy atoms can change the masses markedly.", "The moments are held in their order, which a real crystal may have lost at 300 K. Another order, even of nearly the same energy, can halve or double a heavy mass.", "Values are capped at 50 mₑ. A heavier mass is only rough, and the interpolation's noise can make it far too light.", "The remaining notes are on the crystal's structure and ground state.", "With spin–orbit coupling a gap in r²SCAN is usually too narrow, so it needn't be nearer the real one than the gap without.", "The magnetic orders were compared without spin–orbit coupling, which is strong on Re, and can change which is lowest.", "r²SCAN can choose the wrong magnetic order, or give one to a crystal that really has none."], "caution": "Some of these results are doubtful; see the notes after them.", "values": {"electron_mass_mₑ": 9.4, "electron_masses_by_direction_mₑ": {"in the ab plane": 8.9, "along c": 10}, "electron_density_of_states_mass_mₑ": 9.1, "effective_density_of_conduction_states_at_300_K_per_cm3": 6.8e+20, "distance_to_the_next_conduction_band_of_its_spin_eV": 0.03, "hole_mass_mₑ": 32, "hole_masses_by_direction_mₑ": {"in the ab plane": "over 50", "along c": 19}, "hole_density_of_states_mass_mₑ": 20, "effective_density_of_valence_states_at_300_K_per_cm3": 2.2e+21, "distance_to_the_next_valence_band_of_its_spin_eV": 0.01}, "structure": {"cell": {"a": 5.08, "c": 13.919}, "sites": [["Zn", "3a", 0, 0, 0], ["Re", "3b", 0, 0, 0.5], ["F", "18f", 0.0059, 0.3688, 0.2488]], "relaxed_in": "r²SCAN", "starting_structure": "a calculated one, made by putting other elements into a structure from the Materials Project or the Crystallography Open Database and relaxing it with the learned potential PET-OMat"}, "ground_state": {"method": "r²SCAN", "program": "dft", "energy_above_hull_meV_per_atom": 0, "magnetic_order": "antiferromagnetic"}, "notes_on_the_results": {"notes": ["Holes: 50 mₑ in the ab plane and 18.8 along c, with a harmonic mean of 32.3. Their density-of-states mass, with all bands and valleys, is 19.5 mₑ. At the edge's own wavevector, the next band of its spin lies 0.07 eV lower. Among the states within 0.1 eV of the edge, that vertical distance falls to about 0.01 eV.", "The magnetic cell is twice as large as the crystal's primitive cell. That folds the bands, so the next band can be the same one, brought from another wavevector.", "The remaining notes are on the crystal's structure and ground state.", "Without a U, the gap in r²SCAN of a compound with moments on an open d shell can be several times too narrow."], "on_the_method": {"known_error": "We have no test on magnets or on bands as narrow as its electrons' and holes', whose masses depend strongly on the functional, and whose real carriers often hop as small polarons."}}, "run_times": {"this_property": ["r²SCAN single point with band energies, 4 runs (16 atoms, 256 k-points, spin-polarised): from 38 s (bands at 299 k-points) to 60 s (bands at 320 k-points) on 16 vCPUs (Intel Xeon), summing to 3.3 min.", "BoltzTraP2, band interpolation and Boltzmann transport (16 atoms, 12 bands, 391 irreducible k-points): 6 s on 4 vCPUs (Intel Xeon).", "Together these used 53 vCPU-minutes."]}}